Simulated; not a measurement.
{"material": "amorphous SnO₂", "nominal_atomic_percent": {"O": 66.67, "Sn": 33.33}, "how_its_cells_were_made": "The learned potential PET-MAD-S 1.6 cooled 6 melts of about 99 atoms (starting temperature 3300 to 3500 K) at 72 to 77 K/ps, with its pressure corrected to DFT's, to 45% of their starting temperature, and then to 300 K in a few ps. VASP, in r²SCAN+rVV10 without spin, then relaxed each glass's atoms and volume at 0 K. Springs kept the hot anions from pairing. So fast a quench leaves more disorder than a real glass has, and the composition may really crystallise or unmix.", "cell": "Number 1 of 6. One cell's values scatter about the glass's.", "atoms_in_the_cell": {"O": 66, "Sn": 33}, "structure": {"method": "A learned potential's quench, last relaxed in r²SCAN+rVV10 by our DFT code.", "cubic_cell_side_angstrom": 10.982, "positions_angstrom": {"O": [[6.4, 4.09, 4.39], [0.8, 6.75, 6.09], [9.73, 1.44, 3.66], [10.52, 0.58, 0.69], [7.31, 8.91, 10.74], [6.3, 10.32, 5.18], [9.42, 8.75, 1.2], [8.62, 9.79, 3.99], [4.1, 10.83, 1.96], [0.84, 5.64, 0.95], [3.39, 2.76, 3.87], [4.95, 10.88, 9.84], [8.15, 5.39, 5.81], [0.49, 10.42, 6.68], [3.6, 4.78, 0.02], [5.61, 1.22, 3.63], [2.27, 8.85, 7.81], [2.16, 2.21, 1.27], [2.78, 5.61, 2.92], [1.65, 1.72, 9.23], [10.13, 1.69, 8.58], [7.32, 8.92, 7.85], [8.13, 6.21, 8.2], [1.29, 0.83, 3.68], [4.71, 6.65, 1.34], [2.15, 3.16, 6.85], [8.92, 10.95, 6.4], [0.62, 3.59, 3.79], [10.53, 4.28, 6.49], [4.26, 3.02, 8.85], [5.01, 7.95, 7.97], [9.94, 4.49, 8.98], [3.31, 0.59, 5.83], [2.98, 5.73, 8.13], [0.22, 6.68, 3.36], [9.84, 10.08, 9.52], [4.46, 2.01, 0.17], [9.11, 4.54, 3.59], [2.88, 8.37, 1.71], [8.49, 7.17, 2.93], [1.87, 7.09, 10.26], [0.16, 1.87, 5.94], [1.35, 4.19, 9.5], [5.67, 5.2, 7.2], [8.28, 2.42, 5.92], [3.3, 5.14, 5.42], [5.42, 6.33, 3.87], [1.77, 10.1, 10.49], [4.97, 3.69, 2.14], [10.4, 3.34, 1.28], [3.24, 8.07, 4.51], [5.04, 2.93, 6.16], [7.63, 0.77, 9.69], [6.63, 6.16, 10.32], [9.27, 6.0, 10.96], [6.7, 3.5, 10.63], [9.57, 8.04, 6.26], [6.12, 8.88, 2.5], [6.25, 0.96, 7.52], [0.3, 9.34, 4.17], [7.15, 5.55, 1.79], [6.95, 7.63, 5.41], [7.59, 0.35, 1.52], [10.81, 7.05, 8.43], [4.32, 8.43, 10.3], [7.49, 3.25, 8.23]], "Sn": [[0.44, 3.12, 8.01], [6.81, 10.61, 3.16], [7.94, 9.3, 5.92], [0.29, 1.8, 2.17], [8.32, 1.29, 7.79], [5.8, 1.81, 9.59], [10.59, 0.06, 4.99], [3.21, 7.51, 8.8], [1.99, 6.55, 4.56], [2.73, 6.41, 0.99], [4.43, 4.54, 3.87], [10.74, 4.89, 2.45], [6.89, 3.81, 6.34], [8.71, 10.48, 0.16], [7.88, 7.23, 0.83], [6.56, 6.97, 7.23], [5.95, 9.27, 9.29], [8.04, 4.75, 9.65], [5.57, 4.92, 0.65], [2.79, 3.0, 10.39], [0.51, 8.53, 7.05], [9.99, 8.41, 3.11], [9.87, 3.14, 4.87], [0.2, 5.83, 10.02], [0.38, 0.31, 9.8], [4.1, 1.82, 2.18], [4.5, 7.91, 3.0], [2.08, 1.99, 5.16], [3.81, 4.25, 7.24], [5.21, 0.95, 5.71], [7.41, 5.78, 3.85], [9.77, 6.08, 6.94], [3.45, 9.9, 0.38]]}}, "density": {"method": "The volume that VASP's r²SCAN+rVV10 gave after the learned potential's quench.", "known_error": "It was 4% from the measured density (root mean square) in 45 oxide glasses and dense films.", "g_per_cm3": 6.24}, "thermal_conductivity": {"method": "Calculated by the harmonic theory of Allen and Feldman, in r²SCAN+rVV10 without spin, by our plane-wave PAW DFT code. That relaxed the cell's atoms again at its volume, to 0.003 eV/Å, and found its force constants by perturbation theory, at 500 eV and Γ. They were interpolated to 4×4×4 wavevectors, with the long-ranged forces of the Born charges. A mode's diffusivity sums its couplings to the others by the heat flux, and we gave that sum's delta function a Gaussian's standard deviation of 1.1 meV, which is four spacings of the lower half of the modes. The modes have Bose–Einstein statistics, and the structure is frozen at every temperature. Anharmonicity, the long free paths of sound waves, any electrons' heat and a film's interfaces are left out.", "known_error": "It usually reads low, and it failed its check on films. For about 55 bulk oxide glasses at room temperature, it gave a median 0.8 of the measured value, and 0.65 to 1.1 for eight in ten. About a quarter of those were measured as diffusivities, which we multiplied by our own heat capacities. For 19 oxide and nitride films the median was 0.8 too, but that range was 0.5 to 1.6, and it predicted the changes between one laboratory's films no better than assuming none. In–Zn and In–Ga–Zn oxides read 0.45 to 0.75, and no oxide of Hf or Zr could be checked. Other temperatures are nearly unchecked, and the cold values can be much lower still, as Si₃N₄'s was at 100 K.", "cautions": ["Some of these results are doubtful; see the notes after them."], "at_300_k_w_per_m_k": 0.75, "along_x_y_and_z_at_300_k_w_per_m_k": [0.787, 0.7, 0.764], "by_temperature_w_per_m_k": {"100 K": 0.421, "150 K": 0.549, "200 K": 0.64, "250 K": 0.704, "300 K": 0.75, "400 K": 0.807, "500 K": 0.839, "600 K": 0.857}, "notes_on_the_results": {"cautions": ["In this cell, some interpolated modes away from Γ are imaginary, and are left out."]}}, "dielectric_response": {"method": "Perturbation theory in r²SCAN+rVV10 by our DFT code, on a shifted 2×2×2 mesh, with the ions' part from the harmonic modes at Γ. One soft mode can dominate that part in a cell.", "known_error": "These weren't themselves checked against measurements. In 356 oxide cells both constants were a median 2% above those of a method in VASP, whose static constant erred by about 25% against measured oxides. That one was 1.6 to 1.8 times too high for five of nine films with much La or Zr, and only 0.4 to 0.6 of the four highest measured constants, those of Nb₂O₅, SrTa₂O₆, LaLuO₃ and a bismuth borate.", "electronic_dielectric_constant": 4.13, "static_dielectric_constant": 16.2, "mean_born_charges_e": {"O": -2.03, "Sn": 4.06}}, "run_times": ["r²SCAN+rVV10 relaxation, perturbation theory with a field and Allen–Feldman sums in our DFT code (99 atoms): 768 s on 16 vCPUs (AMD EPYC)."]}